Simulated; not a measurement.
{"formula": "Ba6N3Se", "space_group": "P2_1/m", "property": "orbital make-up of the electronic states", "method": {"name": "r²SCAN+rVV10, with Löwdin's projections of the states", "program": "our DFT code", "known_error": "In our tests on 61 crystals, our DFT code and VASP agreed within 0.05 eV on a centre and 1 point on a share nine times in ten, but another choice of orbitals often changes a share by 10 to 60% of itself, and typically moves a centre by 0.1 eV, or by 0.3 for an early metal's d and 0.7 for a metal's p."}, "notes": ["Our DFT code projects the states on free atoms' orbitals, made orthogonal by Löwdin's method, and our own script averages over energy, so counts and shares are approximate.", "A shell's centre is the mean energy of the middle 80% of its filled states, over all its element's atoms, and its marks are the means around their 10% and 90% points. Its count includes its share of the bonds, so a formally empty shell has one too.", "What a shell has below the lowest energy that is counted, as in the 2s bands of N, O and F, is left out, so its count can be short.", "Energies are from the Fermi level, and states are counted down to −12 eV, or −17 for Ba 5p. A shell may have gaps between its marks, so its centre is a mean and needn't be a level. Weight in a distant band can pull a mark far out, and the centre too.", "Densities of states are of both spins, and are converged to about 5%, except beside narrow peaks and in dips. Those at the Fermi level are averaged over about 0.1 eV, so beside a steep edge they take in its tail.", "The rest of the states lies in shells that aren't named, such as most elements' outer s, or in no orbital, as between the atoms. Most metals' empty p shells aren't projected on, so their neighbours' counts and shares take in part of that weight.", "The empty d shell of Ba is projected on for the shares, and not for the counts.", "The d shell of Ba is wide enough to take in part of the neighbours' states, so its weight at the Fermi level can be too high.", "These states are calculated without spin–orbit coupling, which would split Ba 5p and Se 4p."], "caution": "The crystal's structure or ground state is in some doubt; see the notes after the results.", "values": {"filled_shells": {"Ba 5p": {"electrons_per_atom": 5.9, "centre_eV": -13.52, "lower_mark_eV": -14.7, "upper_mark_eV": -12.2}, "N 2p": {"electrons_per_atom": 4.7, "centre_eV": -1.57, "lower_mark_eV": -2.0, "upper_mark_eV": -1.2}, "Se 4p": {"electrons_per_atom": 5.3, "centre_eV": -2.99, "lower_mark_eV": -3.4, "upper_mark_eV": -2.0}}, "states_at_the_fermi_level_per_eV_per_atom": 0.1, "mean_states_per_eV_per_atom_in_ranges_from_the_fermi_level": {"−1.5 to 0 eV": 0.54, "−0.3 to 0 eV": 0.093, "0 to 0.3 eV": 0.16, "0 to 1.5 eV": 0.43}, "shares_at_the_fermi_level_percent": {"Ba 5d": 47, "N 2p": 15, "Se 4p": 1, "the rest": 37}, "states_at_the_fermi_level_per_eV_per_atom_of_its_element": {"Ba 5d": 0.079, "N 2p": 0.052, "Se 4p": 0.005}}, "structure": {"cell": {"a": 11.415, "b": 4.088, "c": 14.285, "beta": 107.14}, "sites": [["Ba", "2e", 0.0083, 0.25, 0.272], ["Ba", "2e", 0.1411, 0.25, 0.5512], ["Ba", "2e", 0.4566, 0.25, 0.2244], ["Ba", "2e", 0.6336, 0.25, 0.0722], ["Ba", "2e", 0.7086, 0.25, 0.6194], ["Ba", "2e", 0.8269, 0.25, 0.8991], ["N", "2e", 0.2276, 0.25, 0.2501], ["N", "2e", 0.5467, 0.25, 0.8907], ["N", "2e", 0.92, 0.25, 0.5765], ["Se", "2e", 0.1265, 0.25, 0.9098]], "relaxed_in": "r²SCAN+rVV10", "starting_structure": "a calculated one from the Alexandria database"}, "ground_state": {"method": "r²SCAN+rVV10", "program": "our DFT code", "energy_above_hull_meV_per_atom": 32, "magnetic_order": "ferromagnetic", "kind_of_order_is_decided_in_this_method": false}, "notes_on_the_results": {"notes": ["Within 1.5 eV of the Fermi level the density of states, per eV and atom and averaged over about 0.1 eV, is highest (2.42) at the lower end of that range. Within 1.5 eV of the Fermi level it is lowest (0.092) at −0.10 eV.", "The remaining notes are on the crystal's structure and ground state.", "The magnetic order is undecided, since no order with opposed spins was tried. DFT often gives a metal weak moments that the real one lacks, so this one's may not be real."]}, "run_times": {"this_property": ["Our DFT code, r²SCAN+rVV10 single point with density of states, 2 runs (20 atoms, 108 k-points, 480-point k-mesh for the density of states, spin-polarised): 3.7 to 3.8 min each on 16 vCPUs (AMD EPYC).", "Of these, the runs added for the analysis of the shells (methods run: r²SCAN+rVV10) used 59 vCPU-minutes.", "Of these, the runs added for the analysis of the Fermi level (methods run: r²SCAN+rVV10) used 61 vCPU-minutes.", "A calculation may also rest on runs that weren't added for it."]}}